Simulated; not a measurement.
{"formula": "KTlHgSnTe4", "space_group": "I222", "property": "band gap", "method": {"name": "HSE06, without phonons or spin–orbit coupling, but for the values that name the coupling", "program": "dft", "known_error": "In our tests on 56 compounds of Tl, Pb or Bi, HSE06 without spin–orbit coupling missed the measured gap by 0.5 eV on average, and was usually too wide."}, "notes": ["HSE06's band edges were sought on its k-mesh, at points where the ground state's bands lie at or near their edges, and where its own levels pointed to a narrower gap. So a place that symmetry doesn't fix is usually taken from those bands, and is only rough.", "The change that spin–orbit coupling makes to the gap is from HSE06 made self-consistent with it.", "In our tests on 16 gaps under 4 eV, HSE06 with the coupling was 0.2 eV narrower than measured on average, and it can be 1 eV narrower in an ionic crystal.", "Coordinates of k are in the reciprocal axes of the conventional cell."], "structure": {"cell": {"a": 7.276, "b": 8.448, "c": 8.558}, "sites": [["K", "2a", 0, 0, 0], ["Tl", "2b", 0.5, 0, 0], ["Hg", "2d", 0, 0.5, 0], ["Sn", "2c", 0, 0, 0.5], ["Te", "8k", 0.2391, 0.1814, 0.6803]], "relaxed_in": "r²SCAN+rVV10", "starting_structure": "a calculated one from the Open Quantum Materials Database"}, "values": {"band_gap_eV": 1.36, "gap_type": "indirect", "valence_top_at": "near k = (0, 0.25, 0.12)", "conduction_bottom_at": "near k = (0.27, 0.5, 0.5)", "least_direct_gap_eV": 1.45, "least_direct_gap_at": "near k = (0.27, 0.5, 0.5)", "band_gap_with_spin_orbit_eV": 1.11, "least_direct_gap_with_spin_orbit_eV": 1.19}, "ground_state": {"method": "r²SCAN+rVV10", "program": "dft", "energy_above_hull_meV_per_atom": 0, "band_gap_eV": 0.99, "band_gap_with_spin_orbit_eV": 0.79, "magnetic_order": "none"}, "run_times": {"this_property": ["HSE06 single point with band energies, 2 runs (8 atoms): 26 s (16 k-points, bands at 2 k-points) and 52 s (4×4×4 k-mesh, bands at 6 k-points) on 16 vCPUs (Intel Xeon).", "HSE06+SOC single point with band energies (8 atoms, 16 k-points, bands at 2 k-points): 69 s on 16 vCPUs (AMD EPYC).", "Together these used 39 vCPU-minutes."]}}